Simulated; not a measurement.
{"conductor": "Al (fcc)", "boundary": "Σ53 (720)[001] symmetric tilt boundary", "disorientation_deg": 31.9, "series": ["The resistance of grain boundaries in Al (fcc): symmetric tilt about [001]", "The resistance of the Σ53 (720)[001] symmetric tilt boundary in cubic conductors"], "method": "Landauer transmission at zero bias between two semi-infinite perfect crystals, from plane-wave PAW DFT in our DFT code, in r²SCAN, PBEsol and LAK (the meta-GGA of Lebeda, Aschebrock and Kümmel), all on one structure. The junction's potential comes from a slab of 183 atoms, with about 15 Å or more of each crystal, k-points that span 38 Å or more, a Gaussian smearing of 0.1 eV and no search for lower electronic states. Each crystal's potential comes from a bulk run of its own. The plane waves fade out smoothly around 300 eV in r²SCAN, 300 eV in PBEsol and 570 eV in LAK. The conductance per area, G, is averaged over the electrons' energies at 300 K, with the atoms at rest, and is summed over 554 inequivalent k-points in r²SCAN, which the program refined. With G₁ and G₂ the perfect crystals' ballistic conductances, the specific resistance is 1/G − (1/G₁ + 1/G₂)/2, a formula that takes the arriving electrons' directions to be randomised. 1 fΩ m² is 10⁻¹⁵ Ω m². In r²SCAN, PBEsol and LAK we left out the program's second self-consistent run, at 300 K and on refined k-points.", "structure_found_by": "The clean boundary is flat, ordered and at 0 K. 711 trials on interatomic potentials, ranked by the learned potential PET-MAD, proposed its forms. r²SCAN relaxed the best in a periodic bicrystal, whose boundaries are about 14 Å apart, and this is the lowest that ended soundly, or the simplest that ties with it. It was then set between two perfect crystals at r²SCAN's lattice, which were held at the offset of that bicrystal's grains, and r²SCAN relaxed the 20 Å between them again, in a slab with about 7 Å or more of each.", "tests": "On 15 ordered grain boundaries in 11 conductors, 25 Å of each crystal in the slab changed the resistance by at most 0.5%. Relaxing a region about 10 Å thicker around each of those boundaries changed its resistance by at most 2%. As a second code, SIESTA with TBtrans repeated 200 of our smaller ordered boundaries in PBEsol, on the same structures and by the same formula. Of those, 95 had a guest, and 183 were drawn at random. It gave no result on 2 more. Our DFT code's whole resistance differed from SIESTA's by a median 1.3%, and by at most 20%.", "lab_check": "This method missed its lab check. As a share of what measured polycrystals show for each boundary crossed, which is itself uncertain by up to twofold, the median resistance of clean coincidence boundaries was about 90% in Al, 20% in Cu and 20% in Ni. Against less certain measurements it was about 50% in Au and 80% in Mo. Aluminium's coherent twin resisted 9 times as much as in its one measurement, in each of two programs. Earlier studies by this method missed too, as real boundaries in bulk metals resisted more than the calculated ones.", "results": {"r²SCAN": {"specific_resistance_fOhm_m2": 0.326, "conductance_per_fOhm_m2": 0.9803, "perfect_crystal's_ballistic_conductance_per_fOhm_m2": 1.44, "percent_of_channels_reflected": 31.9, "program's_estimate_of_the_k_sum's_error_in_the_conductance_percent": 0.7}, "PBEsol": {"specific_resistance_fOhm_m2": 0.295, "conductance_per_fOhm_m2": 1.049, "perfect_crystal's_ballistic_conductance_per_fOhm_m2": 1.52, "percent_of_channels_reflected": 31.0, "program's_estimate_of_the_k_sum's_error_in_the_conductance_percent": 0.7}, "LAK": {"specific_resistance_fOhm_m2": 0.332, "conductance_per_fOhm_m2": 0.9623, "perfect_crystal's_ballistic_conductance_per_fOhm_m2": 1.41, "percent_of_channels_reflected": 31.9, "program's_estimate_of_the_k_sum's_error_in_the_conductance_percent": 0.6}}, "range_across_methods_as_percent_of_their_mean": 11.5, "resistivity_that_one_such_boundary_across_a_line_every_10_nm_would_add_uOhm_cm": {"r²SCAN": 3.26, "PBEsol": 2.95, "LAK": 3.32}, "copper_calculated_likewise": {"boundary": "Σ53 (720)[001] symmetric tilt boundary", "specific_resistance_fOhm_m2": {"r²SCAN": 0.139, "PBEsol": 0.138, "LAK": 0.143}, "this_boundary's_over_that": {"r²SCAN": 2.3, "PBEsol": 2.1, "LAK": 2.3}}, "the_boundary": {"about": "In r²SCAN, for the clean boundary in the periodic bicrystal. A bond joins atoms within 3.41 Å. An atom is disturbed if its neighbours lie, as a root mean square, over a tenth of the shortest bond from their places in either grain.", "lattice_constants_A": [3.995, 3.995, 3.995], "energy_J_m2": 0.686, "excess_volume_A3_per_A2": 0.44, "repeat's_area_A2": 58.1, "the_boundary's_plane_is": "a mirror", "disturbed_atoms_per_nm2": 25.8, "net_bonds_missing_per_nm2": 10.3, "shortest_distances_A": {"bicrystal": {"Al–Al": 2.56}, "bulk": {"Al–Al": 2.82}}}, "its_electrons": {"method": "r²SCAN", "percent_reflected_at_0.15_eV_below_the_Fermi_level_at_it_and_0.15_eV_above": [31, 32, 32]}, "structure": {"repeat_in_the_plane_A": [[3.9947, 0.0, 0.0], [1.9973, 14.5408, 0.0]], "lower_crystal": {"fills_the_heights_below_A": 4.199, "vectors_A": [[-3.9947, 0.0, 0.0], [-1.9973, -14.5408, 0.0], [0.0, 6.3101, 0.2744]], "atoms_A": [["Al", 1.997, 11.386, 7.08]]}, "atoms_between_A": [["Al", 1.997, 6.431, 4.346], ["Al", 1.997, 12.754, 4.609], ["Al", 3.995, 4.513, 4.899], ["Al", 3.995, 10.823, 5.158], ["Al", 1.997, 2.595, 5.439], ["Al", 1.997, 8.894, 5.704], ["Al", 3.995, 0.686, 5.982], ["Al", 3.995, 6.97, 6.267], ["Al", 3.995, 13.306, 6.516], ["Al", 1.997, 5.051, 6.82], ["Al", 1.997, 11.371, 7.062], ["Al", 3.995, 3.139, 7.379], ["Al", 3.995, 9.437, 7.619], ["Al", 1.997, 1.236, 7.911], ["Al", 1.997, 7.506, 8.184], ["Al", 1.997, 13.866, 8.426], ["Al", 3.995, 5.585, 8.752], ["Al", 3.995, 11.925, 8.961], ["Al", 1.997, 3.674, 9.329], ["Al", 1.997, 9.979, 9.514], ["Al", 3.995, 1.794, 9.884], ["Al", 3.995, 8.046, 10.112], ["Al", 3.995, 14.432, 10.365], ["Al", 1.997, 6.136, 10.659], ["Al", 1.997, 12.497, 10.819], ["Al", 3.995, 4.207, 11.31], ["Al", 3.995, 10.493, 11.41], ["Al", 1.997, 2.327, 11.934], ["Al", 1.997, 8.593, 12.047], ["Al", 3.995, 0.505, 12.335], ["Al", 3.995, 6.712, 12.607], ["Al", 3.995, 12.997, 12.69], ["Al", 1.997, 4.752, 13.128], ["Al", 1.997, 11.021, 13.152], ["Al", 1.997, 7.217, 14.434], ["Al", 1.997, 0.894, 14.434], ["Al", 3.995, 9.249, 14.434], ["Al", 3.995, 2.972, 14.434], ["Al", 1.997, 13.42, 14.434], ["Al", 1.997, 11.021, 15.716], ["Al", 1.997, 4.752, 15.74], ["Al", 3.995, 12.997, 16.178], ["Al", 3.995, 6.712, 16.26], ["Al", 3.995, 0.505, 16.532], ["Al", 1.997, 8.593, 16.821], ["Al", 1.997, 2.327, 16.933], ["Al", 3.995, 10.493, 17.457], ["Al", 3.995, 4.207, 17.557], ["Al", 1.997, 12.497, 18.049], ["Al", 1.997, 6.136, 18.208], ["Al", 3.995, 14.432, 18.503], ["Al", 3.995, 8.046, 18.755], ["Al", 3.995, 1.794, 18.984], ["Al", 1.997, 9.979, 19.353], ["Al", 1.997, 3.674, 19.538], ["Al", 3.995, 11.925, 19.907], ["Al", 3.995, 5.585, 20.115], ["Al", 1.997, 13.866, 20.441], ["Al", 1.997, 7.506, 20.684], ["Al", 1.997, 1.236, 20.956], ["Al", 3.995, 9.437, 21.248], ["Al", 3.995, 3.139, 21.488], ["Al", 1.997, 11.371, 21.806], ["Al", 1.997, 5.051, 22.048], ["Al", 3.995, 13.306, 22.352], ["Al", 3.995, 6.97, 22.601], ["Al", 3.995, 0.686, 22.886], ["Al", 1.997, 8.894, 23.163], ["Al", 1.997, 2.595, 23.429], ["Al", 3.995, 10.823, 23.71], ["Al", 3.995, 4.513, 23.969], ["Al", 1.997, 12.754, 24.259], ["Al", 1.997, 6.431, 24.521]], "upper_crystal": {"fills_the_heights_above_A": 24.669, "vectors_A": [[3.9947, 0.0, 0.0], [1.9973, 14.5408, 0.0], [0.0, -6.3101, 0.2744]], "atoms_A": [["Al", 3.995, 3.155, 21.513]]}}, "run_times": ["r²SCAN relaxation between two leads, in our DFT code (125 atoms): 41 s on 32 vCPUs (Intel Xeon).", "r²SCAN transmission in our DFT code (183 atoms): 1,146 s on 32 vCPUs (Intel Xeon).", "PBEsol transmission in our DFT code (183 atoms): 1,426 s on 32 vCPUs (AMD EPYC 9755).", "LAK transmission in our DFT code (183 atoms): 2,413 s on 32 vCPUs (AMD EPYC 9755)."]}